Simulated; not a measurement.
{"formula": "CoPuF6", "space_group": "R-3", "property": "orbital make-up of the electronic states", "method": {"name": "r²SCAN+U (U = 2.3 eV on Co and 1 eV on Pu), with Löwdin's projections of the states", "program": "dft", "known_error": "We haven't tested it with a U on an f shell, and without a U another choice of orbitals often changes a share by 10 to 60% of itself, and typically moves a centre by 0.1 eV, or by 0.3 for an early metal's d and 0.7 for a metal's p."}, "notes": ["The DFT code projects the states on free atoms' orbitals, made orthogonal by Löwdin's method, and our own script averages over energy, so counts and shares are approximate.", "A shell's centre is the mean energy of the middle 80% of its filled states, over all its element's atoms, and its marks are the means around their 10% and 90% points. Its count includes its share of the bonds, so a formally empty shell has one too.", "What a shell has below the lowest energy that is counted, as in the 2s bands of N, O and F, is left out, so its count can be short.", "Energies are from the valence-band top, and states are counted down to −12 eV. A shell may have gaps between its marks, so its centre is a mean and needn't be a level. Weight in a distant band can pull a mark far out, and the centre too.", "The U lowers the filled states of the shell that it acts on and raises the empty ones, so these figures depend on its size.", "In reality the 5f states of Pu are much changed by spin–orbit coupling and by correlation, which are left out, so their figures are only a rough guide.", "The shares of the highest filled and the lowest empty state are means over any states that are degenerate with them. Those within 0.3 eV can differ, since a flatter band nearby can outweigh that state.", "The rest of the states lies in shells that aren't named, such as most elements' outer s, or in no orbital, as between the atoms. Most metals' empty p shells aren't projected on, so their neighbours' counts and shares take in part of that weight.", "The d shell of Pu is wide enough to take in part of the neighbours' states, so its weight in the filled states can be too high.", "The remaining notes are on the crystal's structure and ground state.", "In our tests on five chlorides and bromides, the gap in r²SCAN with a U was up to 1.5 eV too narrow. We have tested no fluoride, whose gap may be several eV too narrow.", "r²SCAN+U can choose the wrong magnetic order, or give one to a crystal that really has none."], "caution": "The crystal's structure or ground state is in some doubt; see the notes after the results.", "values": {"filled_shells": {"Co 3d": {"electrons_per_atom": 7.1, "centre_eV": -2.09, "lower_mark_eV": -5.3, "upper_mark_eV": -0.1}, "Pu 6d": {"electrons_per_atom": 1.1, "centre_eV": -4.52, "lower_mark_eV": -5.6, "upper_mark_eV": -3.2}, "Pu 5f": {"electrons_per_atom": 4.6, "centre_eV": -1.83, "lower_mark_eV": -4.3, "upper_mark_eV": -0.9}, "F 2p": {"electrons_per_atom": 5.5, "centre_eV": -3.88, "lower_mark_eV": -5.4, "upper_mark_eV": -2.5}}, "shares_within_0.3_eV_of_the_valence_band_top_percent": {"Co 3d": 86, "F 2p": 10, "Pu 5f": 3}, "shares_within_0.3_eV_of_the_conduction_band_bottom_percent": {"Pu 5f": 93, "F 2p": 5, "Co 3d": 1, "the rest": 2}, "shares_of_the_highest_filled_state_percent": {"Co 3d": 83, "F 2p": 12, "Pu 5f": 5, "the rest": 1}, "shares_of_the_lowest_empty_state_percent": {"Pu 5f": 94, "F 2p": 4, "Co 3d": 1, "the rest": 2}, "other_spins_edge_below_the_valence_band_top_eV": 0.98, "other_spins_edge_above_the_conduction_band_bottom_eV": 0.96, "top_and_bottom_have_opposite_spins": false}, "structure": {"cell": {"a": 5.3, "c": 15.072}, "sites": [["Co", "3a", 0, 0, 0], ["Pu", "3b", 0, 0, 0.5], ["F", "18f", 0.0102, 0.3728, 0.746]], "relaxed_in": "r²SCAN+U (U = 2.3 eV on Co and 1 eV on Pu)", "starting_structure": "a calculated one from the Alexandria database"}, "ground_state": {"method": "r²SCAN+U", "program": "dft", "energy_above_hull_meV_per_atom": 64, "magnetic_order": "ferrimagnetic"}, "notes_on_the_results": {"notes": ["The remaining notes are on the crystal's structure and ground state.", "The ground state's moments on plutonium are the spins alone, without the orbital moments that spin–orbit coupling brings. The real moments on plutonium, and their order, may be quite different, or they may vanish.", "The electrons with a U may settle in several states, and this is the lowest that a search found in this cell."]}, "run_times": {"this_property": ["r²SCAN+U single point with density of states (8 atoms, 6×6×6 k-mesh, 13×13×13 k-mesh for the density of states, spin-polarised): 45 s on 16 vCPUs (Intel Xeon)."]}}